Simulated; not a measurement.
{"material": "amorphous Al₅₂Nb₂₅Ta₂₃ oxide", "family": "amorphous high-κ oxides", "design": {"base": "Al", "second": "Nb", "second_percent": 25, "third": "Ta", "third_percent": 23, "fourth": null, "fourth_percent": 0, "nitrogen": 0}, "nominal_atomic_percent": {"Al": 17.45, "Nb": 8.39, "O": 66.44, "Ta": 7.72}, "method": "The learned potential PET-MAD-S 1.6 cooled 6 melts of about 101 atoms (starting temperature 3200 to 3900 K) at 69 to 86 K/ps, with its pressure corrected to DFT's, to 45% of their starting temperature, and then to 300 K in a few ps. r²SCAN+rVV10 then relaxed each glass's atoms and volume at 0 K. Springs kept the hot anions from pairing. So fast a quench leaves more disorder than a real glass has, and the composition may really crystallise or unmix. VASP then calculated the cells in r²SCAN+rVV10 at one k-point, without spin. A cell counts as relaxed if no force is over 0.15 eV/Å. A learned potential proposes how the ions follow a strain or a field, and directions in which it slides are pinned. That can leave one cell's modulus a fifth too high. The moduli are Voigt's averages, an upper bound. Neighbours are counted within 1.32 times the cation's usual distance to its three nearest anions, and their means are over the cations. The mean bond length averages each kind of bond's median. The formation energy is from the elements' crystals and molecules, whose runs had their own cutoff and k-meshes, with no correction. The electrons' responses are plain r²SCAN's. The spectrum is of independent electrons on a finer mesh, with the empty bands raised by HSE06's shift. Tauc's line is fitted where α is 30,000 to 200,000 per cm, and no gap is given where it ends well below the cells' lowest transitions. The index is at 633 nm, from ε∞ in a finite field, with that spectrum's dispersion.", "check_against_measurements": {"summary": "Against measurements on dense films and bulk glasses of oxides and oxynitrides, this method's mean error, and its root-mean-square error in a change, were: density 1% low and 5% (45 cases); Young's modulus 18% low and 21% (29 cases); index 1% high and 3% (34 cases); dielectric constant κ 3% low and 37% (76 cases); Tauc gap 13% low and 23% (31 cases, and 1 with no value). Over amorphous materials of all sorts, they were 1% high and 2% for 50 bond lengths, and 1% high and 13% for 53 coordination numbers. No formation energy or thermal conductivity was compared.", "properties": {"density": {"bar": "met", "least_change_taken_as_resolved": "12%"}, "Young's modulus": {"bar": "missed, with an error in a change of 21% (23% among films), against a bar of 11% and 64% for predicting no change", "least_change_taken_as_resolved": "26%"}, "refractive index": {"bar": "missed, with an error in a change of 4.1% among films, against a bar of 3.5% and 19% for predicting no change", "least_change_taken_as_resolved": "7%"}, "dielectric constant κ": {"bar": "missed, with an error in a change of 37% (45% among films), against a bar of 15% and 90% for predicting no change", "least_change_taken_as_resolved": "57%"}, "Tauc gap": {"bar": "missed, with an error in a change of 23%, against a bar of 9% and 39% for predicting no change", "least_change_taken_as_resolved": "26%"}, "mean bond length": {"bar": "missed, with an error in a change of 2.7% among films, against a bar of 2% and 22% for predicting no change", "least_change_taken_as_resolved": "4%"}, "mean coordination number": {"bar": "missed, with an error in a change of 13% (15% among films), against a bar of 10% and 69% for predicting no change", "least_change_taken_as_resolved": "17%"}}}, "density_g_per_cm3": {"mean": 4.883, "standard_error": 0.018, "cells": 6}, "youngs_modulus_gpa": {"mean": 106.579, "standard_error": 4.549, "cells": 6}, "refractive_index": {"mean": 1.94, "standard_error": 0.008, "cells": 4}, "static_dielectric_constant": {"mean": 15.229, "standard_error": 1.339, "cells": 4}, "tauc_gap_ev": {"mean": 4.354, "standard_error": 0.065, "cells": 4}, "mean_coordination": {"mean": 5.127, "standard_error": 0.059, "cells": 6}, "mean_bond_length_angstrom": {"mean": 1.894, "standard_error": 0.007, "cells": 6}, "formation_energy_ev_per_atom": {"mean": -3.056, "standard_error": 0.004, "cells": 6}, "reuss_lower_bound_on_youngs_modulus_gpa": 92.094, "neighbours": {"Al": {"O": {"number": 4.632, "median_distance_angstrom": 1.81}}, "Nb": {"O": {"number": 5.451, "median_distance_angstrom": 1.95}}, "O": {"Al": {"number": 1.215, "median_distance_angstrom": 1.81}, "Nb": {"number": 0.688, "median_distance_angstrom": 1.95}, "Ta": {"number": 0.686, "median_distance_angstrom": 1.987}}, "Ta": {"O": {"number": 5.894, "median_distance_angstrom": 1.987}}}, "spectrum": {"note": "Near and below the gap it includes the defect states that so fast a quench leaves.", "photon_energy_ev": [3.4, 3.9, 4.4, 4.9, 5.4, 5.9, 6.4, 6.9, 7.4], "epsilon_2": [0.0, 0.0, 0.068, 0.396, 1.268, 2.249, 3.195, 3.735, 3.769]}, "notes_on_the_results": {"remarks": ["HSE06's highest filled and lowest empty levels at Γ, which may be a defect's, lie 4.12, 4.33, 4.53, 4.31 eV apart in the cells. It puts the six levels on each side of the gap 1.13 eV further apart, on average, than r²SCAN does.", "Tauc's line is fitted to the cells' mean r²SCAN spectrum of independent electrons, raised by that much, where α is 30,000 to 200,000 cm⁻¹. α first reaches 10,000 cm⁻¹ at 4.50 eV and 100,000 cm⁻¹ at 5.25 eV.", "The cells' own indices are 1.923, 1.935, 1.941, 1.963, and those cells' mean density is 4.890 g/cm³."]}, "run_times": ["melt and quench on the learned potential PET-MAD-S 1.6 (with VASP's single points, to correct its pressure), 6 runs (101 to 102 atoms): 6,308 to 7,668 s each on 4 vCPUs (AMD EPYC).", "r²SCAN+rVV10 relaxation in VASP, 6 runs (101 to 102 atoms): 296 to 1,251 s each on 16 vCPUs (AMD EPYC, Intel Xeon).", "r²SCAN response to a field in VASP, 4 runs (101 to 102 atoms): 1,608 to 3,224 s each on 16 vCPUs (AMD EPYC).", "r²SCAN+rVV10 force constants in VASP, 4 runs (101 to 102 atoms): 556 to 885 s each on 16 vCPUs (AMD EPYC).", "r²SCAN+rVV10 elastic constants in VASP, 6 runs (101 to 102 atoms): 670 to 1,829 s each on 16 vCPUs (AMD EPYC, Intel Xeon).", "HSE06 levels in VASP, 4 runs (101 to 102 atoms): 201 to 316 s each on 16 vCPUs (AMD EPYC).", "r²SCAN optical spectrum in VASP, 4 runs (101 to 102 atoms): 441 to 820 s each on 16 vCPUs (AMD EPYC, Intel Xeon)."]}